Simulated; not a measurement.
{"formula": "KLiMnSe2", "space_group": "I-4m2", "property": "effective masses", "method": {"name": "r²SCAN without spin–orbit coupling or phonons, as the bare bands' conductivity masses, averaged over each edge's carriers at 300 K", "program": "The DFT code and BoltzTraP2 26.3.1", "known_error": "We have no test on magnets, whose masses depend strongly on the functional."}, "notes": ["A carrier's mass is the harmonic mean over directions.", "The distance to the next band is the least at one k-point, among the states within 0.1 eV of the edge.", "The masses are averaged over magnetic domains.", "The moments are held in their order, which a real crystal may have lost at 300 K. Another order, even of nearly the same energy, can halve or double a heavy mass.", "The remaining notes are on the crystal's structure and ground state.", "r²SCAN can choose the wrong magnetic order, or give one to a crystal that really has none."], "caution": "The crystal's structure or ground state is in some doubt; see the notes after the results.", "values": {"electron_mass_mₑ": 1.5, "electron_masses_by_direction_mₑ": {"in the ab plane": 1.1, "along c": 4.1}, "electron_density_of_states_mass_mₑ": 1.5, "effective_density_of_conduction_states_at_300_K_per_cm3": 4.6e+19, "distance_to_the_next_conduction_band_of_its_spin_eV": 0.1, "hole_mass_mₑ": 1.0, "hole_masses_by_direction_mₑ": {"in the ab plane": 1.4, "along c": 0.62}, "hole_density_of_states_mass_mₑ": 1.1, "effective_density_of_valence_states_at_300_K_per_cm3": 2.7e+19, "distance_to_the_next_valence_band_of_its_spin_eV": 0.61}, "structure": {"cell": {"a": 4.188, "c": 13.765}, "sites": [["K", "2a", 0, 0, 0], ["Li", "2c", 0, 0.5, 0.25], ["Mn", "2d", 0, 0.5, 0.75], ["Se", "4e", 0, 0, 0.3547]], "relaxed_in": "r²SCAN", "starting_structure": "a calculated one, made by putting other elements into a structure from the Materials Project or the Crystallography Open Database and relaxing it with the learned potential PET-OMat"}, "ground_state": {"method": "r²SCAN", "program": "dft", "energy_above_hull_meV_per_atom": 0, "magnetic_order": "antiferromagnetic"}, "notes_on_the_results": {"notes": ["The magnetic cell is twice as large as the crystal's primitive cell. That folds the bands, so the next band can be the same one, brought from another wavevector.", "The remaining notes are on the crystal's structure and ground state.", "Without a U, the gap in r²SCAN of a compound with moments on an open d shell can be several times too narrow."]}, "run_times": {"this_property": ["r²SCAN single point with band energies, 5 runs (10 atoms, 160 k-points, spin-polarised): from 13 s (bands at 42 k-points) to 71 s (bands at 200 k-points) on 16 vCPUs, summing to 3.5 min.", "BoltzTraP2, band interpolation and Boltzmann transport (10 atoms, 10 bands, 454 irreducible k-points): 8 s on 4 vCPUs (Intel Xeon).", "Together these used 56 vCPU-minutes."]}}